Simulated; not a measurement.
{"step": "CH3OH* → CH2OH* + H*", "covered_by": "Cl*, 7 in the cell, or 7.0 a nm²", "face": "Rh(111)", "about": "Part of a network of reactions for the thermal atomic layer deposition of Rh on itself. The slab was cut from the crystal at rev-vdW-DF2's lattice (a = 3.811 Å), and is 6.6 Å thick, with its lowest 50% of atoms held. In rev-vdW-DF2's tests of this slab with Cl, CO and an adatom, a finer k-mesh than the energies' moved an energy of adsorption by up to 0.01 eV (0.6%), a wider cell (where the site was the same) by 0.04 eV (2.1%), and more held layers by 0.06 eV (3.0%), where the percentages are of those energies' mean size. The clean slab has no moment in rev-vdW-DF2, but r²SCAN+rVV10 has a magnetic state that is 3 meV an atom lower, which isn't used.", "method": "Plane-wave PAW DFT in our DFT code. rev-vdW-DF2 made the structures and vibrations, from starts that learned potentials proposed, and r²SCAN+rVV10, optB88-vdW and RPBE are single points on those structures. optB88-vdW is close kin to rev-vdW-DF2, so their agreement shows little. RPBE has no dispersion, so it binds large fragments too weakly, to the slab and to each other. A star marks what is adsorbed. Energies are electronic, with no zero-point energy unless they say so. PET-MAD ran with D3 dispersion. The slab is Rh64, with its lowest 32 atoms held, in a cell of 1.01 nm² by 25 Å, with a dipole correction. Its k-mesh is 2×2 shifted for structures and 3×3 shifted for energies, which are extrapolated from a Gaussian smearing of 0.2 eV. Each energy had a search for lower electronic states. rev-vdW-DF2's also tested for a magnet, and the other methods have spin only where it found one. In a bond or a structure the slab's atoms are marked (s) and the layer's (l), and z is from the slab's highest atom under the layer alone. Atoms count as bonded within 1.22 times the sum of their covalent radii plus 0.1 Å, and hollows of different stacking aren't told apart. Wavenumbers are with the slab held still, so by the reduced mass the stretch of a bond to one of its atoms is too low, by up to about half where that atom is much the lighter. The layer is held still too, so the stretch of a heavy atom's bond to one of its light atoms can be several times too low. The layer's copies are spectators, and whatever the equation names is added to them. Every structure has that same count, which stay whole on the slab but are arranged anew, and its energy is taken against the layer alone, as its own search arranged it, which needn't be the lowest way. What is added can squeeze the spectators into the rest of a small cell, which can cost more than on a wide face at this coverage. Only a metal atom that is added, bare or in a complex, may bond to spectators, and not if one of its ligands is their like. Any other bond to one counts as another species, and so as another step. Whether such a layer would form, or last at a process's temperature, isn't tested here. Each reactant and product is at its lowest found, in a cell of its own with the whole layer.", "the_layer_alone_in_rev-vdW-DF2": {"copies_by_their_bonds": {"Cl to 2 Rh": 5, "Cl to 3 Rh": 2}}, "search": "The learned potential PET-MAD began 18 scans and 40 guesses with the bonds half made, tried tops in 64 further arrangements of the spectators, and refined the lowest. DFT tried 3 of its lowest paths, and a lower one may exist. Moves between sites, of the spectators too, are taken to be faster than the step.", "known_errors": ["Against 15 barriers of small molecules on Ru, Rh, Ir and NiAl, derived from measurements (three are those of functionals that match molecular beams, one of them RPBE), the mean absolute error was 0.41 eV (46% of the mean size) in rev-vdW-DF2, 0.50 (55%) in r²SCAN+rVV10, 0.35 (39%) in optB88-vdW and 0.16 (18%) in RPBE. On average rev-vdW-DF2 put the 7 from the gas 0.56 eV (77%) too low, the 5 splittings on the surface 0.29 eV (31%) too low and the 3 recombinations 0.28 eV (22%) too high. In rev-vdW-DF2, 29 differences between them of over 0.2 eV (0.87 on average) were 58% off, and 86% had the right sign. So rev-vdW-DF2 missed our pass mark (0.2 eV and 25%, with differences under 50% off and 85% right in sign). RPBE met it. Trends between faces are barely tested. No measured case had a halogen, a precursor or a large ligand, or was on Mo or a silicide.", "That check is of clean faces. Among spectators only two values were checked, water's binding among O on Ru and CO's barrier to burning among O on Rh (with 0.44 of a layer, against the measured 0.5), and the mean absolute error was 0.18 eV (20% of the mean size) in rev-vdW-DF2, 0.33 (37%) in r²SCAN+rVV10, 0.18 (21%) in optB88-vdW and 0.27 (30%) in RPBE. These are too few for a pass.", "A lower arrangement may exist. A fragment that is no step's reactant has seldom had such a start.", "Of 161 random states and tops on covered faces, a search twice as long from another seed found one lower by over 0.1 eV for 29 (18%), by 1.12 eV at most, and only a higher one for 25. It found one for 1 of the 2 that had none.", "In 14 random cases with no spin in the narrower cells, VASP's r²SCAN+rVV10 gave the saddles' heights over their two ends within 0.008 eV of this program's on average (1.0% of their mean size), and 0.04 eV at worst."], "outcome": "The top is a saddle that was converged on DFT's forces, with a negative curvature along its mode. DFT relaxations from its two sides gave the structures before and after it. Those could stop at 0.05 eV/Å, so either may be a shelf and no true minimum.", "top_above_the_reactants_eV": {"covered": {"rev-vdW-DF2": 0.96, "r²SCAN+rVV10": 0.97, "optB88-vdW": 1.06, "RPBE": 1.16, "range": "0.20 eV, 19% of their mean size (0.10 eV without RPBE)"}, "clean": {"rev-vdW-DF2": 0.68, "r²SCAN+rVV10": 0.65, "optB88-vdW": 0.79, "RPBE": 0.89}}, "top_above_the_free_molecule_eV": {"covered": {"rev-vdW-DF2": 0.49, "r²SCAN+rVV10": 0.35, "optB88-vdW": 0.5, "RPBE": 1.57, "range": "1.22 eV, 168% of their mean size (0.15 eV without RPBE)", "signs": "agree"}, "clean": {"rev-vdW-DF2": 0.02, "r²SCAN+rVV10": -0.18, "optB88-vdW": 0.1, "RPBE": 0.86}}, "top_above_the_products_eV": {"covered": {"rev-vdW-DF2": 0.49, "r²SCAN+rVV10": 0.51, "optB88-vdW": 0.5, "RPBE": 0.44, "range": "0.07 eV, 14% of their mean size (0.02 eV without RPBE)"}, "clean": {"rev-vdW-DF2": 0.81, "r²SCAN+rVV10": 0.86, "optB88-vdW": 0.83, "RPBE": 0.78}}, "reaction_energy_eV": {"covered": {"rev-vdW-DF2": 0.47, "r²SCAN+rVV10": 0.47, "optB88-vdW": 0.56, "RPBE": 0.72, "range": "0.25 eV, 45% of their mean size (0.09 eV without RPBE)", "signs": "agree"}, "clean": {"rev-vdW-DF2": -0.13, "r²SCAN+rVV10": -0.22, "optB88-vdW": -0.04, "RPBE": 0.12}}, "rise_of_the_top_from_the_clean_face_eV": {"rev-vdW-DF2": 0.47, "r²SCAN+rVV10": 0.53, "optB88-vdW": 0.41, "RPBE": 0.71, "range": "0.30 eV, 57% of their mean size (0.12 eV without RPBE)", "signs": "agree"}, "rates": {"about": "By transition-state theory, at kT/h over the highest in free energy of the top and the two sides, with no tunnelling, diffusion or count of equivalent paths. Where two fragments meet, a constant is per site, and is to be multiplied by both coverages. The adsorbate's atoms vibrate harmonically on a rigid slab, with imaginary modes and those under 50 cm⁻¹ raised to that, which understates the entropy of what is loosely bound. They leave out the layer's own vibrations and the entropy of its arrangements.", "°C": [200, 300, 400], "forward": {"rev-vdW-DF2_zero_point_change_to_the_top_eV": -0.16, "rev-vdW-DF2_prefactor_over_the_top_at_300_°C_per_s": "2.4e+12", "log10_rate_constant_per_s": {"rev-vdW-DF2": [3.8, 5.3, 6.4], "r²SCAN+rVV10": [3.7, 5.2, 6.3], "optB88-vdW": [2.8, 4.5, 5.7], "RPBE": [1.6, 3.6, 4.9], "range": [2.2, 1.7, 1.5], "range_without_RPBE": [1.0, 0.8, 0.7]}}, "backward": {"rev-vdW-DF2_zero_point_change_to_the_top_eV": -0.02, "rev-vdW-DF2_prefactor_over_the_top_at_300_°C_per_s": "1.6e+13", "log10_rate_constant_per_s": {"rev-vdW-DF2": [8.1, 9.1, 9.8], "r²SCAN+rVV10": [8.0, 8.9, 9.6], "optB88-vdW": [8.0, 9.0, 9.7], "RPBE": [8.7, 9.5, 10.1], "range": [0.7, 0.6, 0.5], "range_without_RPBE": [0.1, 0.2, 0.2]}}, "from_the_gas": {"about": "Of an ideal gas that is trapped at every collision, and then either leaves or takes this step, on 15 sites a nm². It assumes a free way to where the path begins, which may be a ready hole in the layer, so the real chance may be orders of magnitude lower.", "collisions_per_site_and_s_at_10_Pa": [14000.0, 13000.0, 12000.0], "log10_chance_per_collision_if_the_way_in_is_free": {"rev-vdW-DF2": [-9.2, -8.3, -7.7], "r²SCAN+rVV10": [-7.7, -7.1, -6.7], "optB88-vdW": [-9.3, -8.5, -7.8], "RPBE": [-20.7, -17.9, -15.8], "range": [13.0, 10.8, 9.1], "range_without_RPBE": [1.6, 1.4, 1.1]}}}, "in_rev-vdW-DF2": {"apart": {"CH3OH*": "O to 1 Rh", "CH2OH*": "C to 1 Rh; O to 1 Rh", "H*": "H to 3 Rh"}, "along_the_path": {"before": {"eV_against_the_top_on_the_structures_mesh": -0.98, "parting_C1–H2_Å": 1.1, "bonded": "O to 1 Rh"}, "top": {"eV_against_the_top_on_the_structures_mesh": 0.0, "parting_C1–H2_Å": 1.54, "bonded": "C to 1 Rh; H to 1 Rh; O to 1 Rh"}, "after": {"eV_against_the_top_on_the_structures_mesh": -0.41, "parting_C1–H2_Å": 2.29, "bonded": "C to 1 Rh; H to 3 Rh; O to 1 Rh"}}, "at_the_top": {"bonds_to_the_slab_Å": {"C1–Rh(s)": [2.21], "H2–Rh(s)": [1.63], "O5–Rh(s)": [2.27]}, "own_bonds_Å": {"C1–H3": 1.09, "C1–H4": 1.1, "C1–O5": 1.42, "O5–H6": 1.0}, "bader_charge_e": 0.13, "bader_charges_e": {"C1": 0.35, "H2": 0.04, "H3": 0.1, "H4": 0.09, "O5": -1.03, "H6": 0.58}, "work_function_eV": {"the_layer_alone": 5.65, "with_it": 5.59}, "wavenumbers_cm-1": "896i 157 212 247 274 371 510 749 807 948 1084 1192 1342 1381 1859 2960 3065 3104", "to_the_nearest_spectators_Å": ["H6–Cl(l) 2.04", "H3–Cl(l) 2.56", "O5–Cl(l) 3.12"], "structure_Å": "C1 0.00 0.00 2.19; H2 1.26 0.03 1.31; H3 -0.68 0.83 2.37; H4 0.80 -0.01 2.95; O5 -0.70 -1.23 2.18; H6 -0.04 -1.93 2.46; Rh(s) 0.32 0.45 0.05; Rh(s) -0.99 -1.82 0.00; Cl(l) 1.90 -2.55 2.30; Cl(l) -3.13 1.51 1.98; Cl(l) -3.23 -3.05 1.97"}}, "notes": ["In RPBE the reactant lies above the free molecule at this structure, so barriers and rates from that state mean little there."], "run_times": ["a search for a fragment's layers with the learned potential PET-MAD (80 atoms): 1,320 s on 16 vCPUs (AMD EPYC).", "anneals by molecular dynamics, and relaxations with a learned potential, and not DFT (71 atoms): 82 s on one shared H100.", "relaxations with a learned potential, and not DFT (71 atoms): 2 s on one shared H100.", "rev-vdW-DF2 relaxation of a slab in our DFT code, 4 runs (71 atoms): 32 to 49 s each on 16 vCPUs (AMD EPYC).", "rev-vdW-DF2 single point on a slab in our DFT code, with a search for lower electronic states, 4 runs (71 to 77 atoms): 25 to 868 s each on 16 vCPUs (AMD EPYC, Intel Xeon).", "a search for a fragment's poses with the learned potential PET-MAD (70 atoms): 238 s on 16 vCPUs (AMD EPYC).", "a search for a step's saddles with the learned potential PET-MAD, 2 runs (70 to 77 atoms): 1,093 to 1,145 s each on 16 vCPUs (AMD EPYC, Intel Xeon).", "a search for a fragment's poses among spectators with the learned potential PET-MAD (77 atoms): 311 s on 16 vCPUs (AMD EPYC).", "rev-vdW-DF2 search for a saddle and its ends in our DFT code, with the learned potential PET-MAD choosing the steps (77 atoms): 1,508 s on 16 vCPUs (AMD EPYC).", "r²SCAN+rVV10 single point on a slab in our DFT code, with a search for lower electronic states, 2 runs (71 to 77 atoms): 118 to 138 s each on 16 vCPUs (AMD EPYC).", "optB88-vdW single point on a slab in our DFT code, with a search for lower electronic states, 2 runs (71 to 77 atoms): 50 to 68 s each on 16 vCPUs (AMD EPYC).", "RPBE single point on a slab in our DFT code, with a search for lower electronic states, 2 runs (71 to 77 atoms): 26 to 69 s each on 16 vCPUs (AMD EPYC).", "rev-vdW-DF2 force constants of an adsorbate by finite differences in our DFT code (77 atoms): 732 s on 16 vCPUs (Intel Xeon)."]}